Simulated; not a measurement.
{"film": "amorphous In–Zn oxide (In:Zn = 2:1)", "defect": "two H in an oxygen vacancy", "method": "Plane-wave PAW DFT in VASP 6.6.1, with the potentials In_d, Ga_d_GW, Zn, O and H, at 450 eV, in a periodic amorphous cell of about 72 metal atoms, made self-consistent at the one k-point (¼, ¼, ¼). Each run begins with a rough one in PBEsol, which in a charged cell gives a BRMIX warning, as it starts from neutral atoms. Every run is a single point at a structure that r²SCAN relaxed in our DFT code, in a cell that a learned potential had quenched. A defect's structure is a minimum from a search about one site. It needn't be the lowest there, nor its charge the stable one. The cell has one defect for about 100 O, and a uniform background cancels any charge. Its O are matched to the perfect film's by the least movement, which also names any vacant site, and a distance from the defect is from the nearest of that site and its H. r²SCAN and LAK are meta-GGAs, and HSE06 is a screened hybrid. A quadrupole coupling, as NMR sees it, is C_Q = eQV_zz/h, where V_zz is the largest principal value in size of the electric field gradient at the nucleus, with the atoms at rest and no spin. η is that tensor's asymmetry, from 0 to 1, and near 1 the sign of C_Q means little. Q is 2.85783 for ²H, −25.58 for ¹⁷O, 772 for ¹¹⁵In, 107 for ⁷¹Ga and 122 for ⁶⁷Zn, in mb (Pyykkö, Mol. Phys. 116, 1328, 2018), the last good to 8%. The cores are frozen, so their polarisation is left out. The atoms described are any H, any hydroxyl's O, the nearest metal to any H on metal and, where electrons are trapped, the nearby metal or pair of metals whose spheres gain most s electrons in r²SCAN. Beside an H, those must also match the metals that hold the electrons in our DFT code. If that leaves no O or no metal, the most changed one is added, which is that within 4 Å whose 1s level the defect moves most, up or down. In, Ga and Zn count as bonded to O within 2.65, 2.35 and 2.5 Å, and to H within 2.45, 2.2 and 2.25, and H to O within 1.3.", "film's_making": "The film is modelled by 8 cubic, periodic and stoichiometric cells of 168 atoms, with no surface and no hydrogen of their own. A learned potential cooled each from a melt, at 30 K/ps from 1,900 to 700 K, at no pressure. Most compositions were cooled more slowly, but those like this one then tend to crystallise. r²SCAN relaxed the cells to zero pressure, though a cube keeps a shear stress of about 1 GPa, and aged them: it put a vacancy (neutral, and +2) or a proton at each O, or a hydride beside each metal atom, relaxed, undid that and relaxed again, and kept any form that was over 0.04 eV lower with no O–O or metal–metal bond. A wider search can still find lower ones. A sputtered or ALD film isn't made so, and its structure may differ.", "known_errors": "Against PySCF's r²SCAN with all electrons in 11 small molecules, the gradients at In, Ga and Zn were on average 10 to 12% too small with the usual potentials, and 2 to 4% with semicore ones, which free the next s and p shells. With either they were about 4% too small at O, and 3% too large at H. In four cells of amorphous InGaZnO₄, semicore potentials raised In's by 10%, Ga's by 9% and Zn's by 4%. No value here is corrected for that. In five defects' cells with the usual potentials, a cutoff of 600 eV or four k-points moved an element's in r²SCAN by under 1% on average. No larger cell was tried, and no second code has repeated a film.", "lab_check": "Against seven measured couplings of Zn, Ga and O in crystalline oxides and hydroxides, r²SCAN's median miss was 20%, which misses our bar of 15%, LAK's 20% and HSE06's 18%. r²SCAN's were 20 to 26% too small at three Ga, 43% at the one Zn, and up to 17% too large at three O. With semicore potentials, which we tried afterwards, its median miss was 18%. We found none at In or H, or in a film.", "series": "Quadrupole couplings: pairs of H in oxygen vacancies in amorphous In–Zn oxide (In:Zn = 2:1)", "cell": {"name": "cell 3, site 109", "atoms_with_no_defect": "In48 Zn24 O96", "side_Å": 13.03, "film's_density_g/cm³": 6.48}, "charge": "+2", "hydrogen_is": "one H on metal and a hydroxyl", "metals_about_the_vacant_site_in_the_perfect_film": "In4", "atoms_within_4_Å_of_the_defect_or_described_below,_by_their_numbers_in_this_cell,_xyz_in_Å": "the vacant site: 0.37 0.16 -0.49; H 167: 0.00 0.00 0.00; H 168: 0.26 -0.20 -3.13; O 131: -0.08 -1.00 -2.64; O 159: 0.86 1.36 -3.48; In 24: -1.40 -0.06 -1.12; In 42: 1.51 0.31 1.72; In 38: 1.68 -1.60 -1.52; Zn 65: -1.10 1.58 -4.05; In 2: 2.64 0.46 -4.15; O 106: 2.21 1.85 0.48; O 84: 1.54 -1.09 -5.35; O 151: 2.40 -1.41 0.46; Zn 70: -0.34 -0.70 -5.86; In 25: 2.18 2.12 -1.53; O 135: -1.52 2.37 0.55; O 73: 0.55 -1.43 2.45; O 140: 2.92 0.10 -1.96; O 102: -1.92 1.60 -2.30; O 162: -2.08 -2.06 -1.11; In 43: -2.04 -2.54 -3.38; O 147: -1.63 0.78 -5.71; O 95: 0.52 1.79 2.83; O 161: 2.41 -2.90 -2.96; In 4: 1.29 -2.95 1.33; O 79: 0.75 -3.37 -0.62; Zn 67: -1.20 3.21 -1.30; O 105: -3.53 0.20 -0.64; O 163: -1.79 -2.04 -5.50; O 152: -3.31 -0.85 -3.40; O 123: 0.71 3.62 -1.80; In 8: -3.33 1.41 1.05; In 30: 1.06 3.55 -3.92; In 9: -0.30 3.47 1.88", "nuclei": [{"nucleus": "²H of atom 167", "is": "an H on metal", "neighbours_(and_how_many_O_each_metal_has)": "In at 1.79 Å (4 O), In at 2.31 Å (5 O); nearest O at 2.82 and 2.83 Å", "C_Q_MHz": {"r²SCAN": 0.06, "LAK": 0.063, "HSE06": 0.062}, "η": {"r²SCAN": 0.08, "LAK": 0.08, "HSE06": 0.08}}, {"nucleus": "²H of atom 168", "is": "a hydroxyl's H", "neighbours_(and_how_many_O_each_metal_has)": "nearest O at 0.991 and 1.71 Å; its O has In at 2.18 Å (5 O), In at 2.22 Å (4 O), In at 2.59 Å (6 O)", "C_Q_MHz": {"r²SCAN": 0.216, "LAK": 0.214, "HSE06": 0.216}, "η": {"r²SCAN": 0.09, "LAK": 0.1, "HSE06": 0.09}}, {"nucleus": "¹⁷O of atom 131", "is": "a hydroxyl's O", "neighbours_(and_how_many_O_each_metal_has)": "In at 2.18 Å (5 O), In at 2.22 Å (4 O), In at 2.59 Å (6 O); H at 0.991 Å", "from_the_defect_Å": 0.99, "in_the_perfect_film": "In at 2.13 Å (5 O), In at 2.16 Å (6 O), In at 2.18 Å (6 O)", "moved_from_there_Å": 0.4, "in_the_perfect_film_in_r²SCAN": {"C_Q_MHz": 3.36, "η": 0.79}, "C_Q_MHz": {"r²SCAN": -4.12, "LAK": -4.44, "HSE06": -4.13}, "η": {"r²SCAN": 0.83, "LAK": 0.72, "HSE06": 0.87}}, {"nucleus": "¹¹⁵In of atom 24", "is": "the nearest metal to an H on metal", "neighbours": "O at 2.11, 2.12, 2.21 and 2.22 Å; H at 1.79 Å; nearest metal In at 3.24 Å", "from_the_defect_Å": 1.79, "in_the_perfect_film": "O at 2.09, 2.10, 2.11, 2.13 and 2.24 Å; nearest metal In at 3.12 Å", "moved_from_there_Å": 0.35, "in_the_perfect_film_in_r²SCAN": {"C_Q_MHz": 199, "η": 0.55}, "C_Q_MHz": {"r²SCAN": 211, "LAK": 213, "HSE06": 223}, "η": {"r²SCAN": 0.85, "LAK": 0.83, "HSE06": 0.83}}], "other_atoms_within_4_Å": {"columns": "the atom (and its neighbours), its distance from the defect in Å, C_Q in MHz in the perfect film in r²SCAN, the same here in r²SCAN, LAK and HSE06, and η here in r²SCAN", "rows": ["O 159 (In3Zn) 1.71 2.16 -1.48 -1.28 -1.61 0.92", "In 42 (5 O and 1 H, was 6 O) 2.31 -180 276 273 291 0.49", "In 38 (5 O, was 6 O) 2.42 -90 171 171 178 0.69", "Zn 65 (4 O) 2.42 -13.8 18.1 18.2 18.7 0.86", "In 2 (6 O) 2.68 300 301 298 315 0.45", "O 106 (In3) 2.69 2.74 4.34 3.97 4.60 0.14", "O 84 (In2Zn2) 2.72 3.85 3.99 3.76 4.14 0.78", "O 151 (In3Zn) 2.73 1.98 -2.02 -1.88 -2.10 0.59", "Zn 70 (4 O) 2.84 21.4 23.3 23.7 23.6 0.63", "In 25 (6 O, was 5 O) 2.86 325 379 375 395 0.40", "O 135 (In2Zn) 2.87 5.28 5.25 4.93 5.48 0.62", "O 73 (In2Zn) 2.89 4.58 4.72 4.18 5.06 0.53", "O 140 (In4) 2.93 2.27 2.57 2.47 2.67 0.12", "O 102 (In2Zn2) 2.95 1.45 1.40 1.43 1.47 0.91", "O 162 (In4) 3.13 -2.60 2.47 2.30 2.64 0.91", "In 43 (6 O) 3.28 -204 -337 -336 -355 0.54", "O 147 (InZn2) 3.35 -1.99 -1.96 -1.90 -1.99 0.69", "O 95 (In3) 3.39 5.54 5.48 4.98 5.81 0.41", "O 161 (In2Zn, was In3Zn) 3.45 3.04 3.60 3.25 3.86 0.45", "In 4 (4 O) 3.48 307 364 360 384 0.12", "O 79 (In4) 3.51 -2.69 -2.71 -2.51 2.90 0.93", "Zn 67 (4 O) 3.52 -8.2 10.4 10.7 10.5 0.66", "O 105 (In4) 3.60 -1.60 -1.64 -1.61 -1.70 0.48", "O 163 (In2Zn2) 3.63 -0.76 -1.38 -1.34 -1.48 0.57", "O 152 (In4) 3.63 -1.71 -2.35 -2.16 -2.47 0.51", "O 123 (In3Zn) 3.72 -2.36 1.84 1.86 1.84 0.61", "In 8 (5 O) 3.76 312 295 290 311 0.46", "In 30 (5 O) 3.92 341 348 344 369 0.30", "In 9 (5 O) 3.96 433 413 407 435 0.08"]}, "run_times": ["r²SCAN ground state, with core levels and field gradients, in VASP, 2 runs (168 to 169 atoms): 614 to 779 s each on 16 vCPUs (Intel Xeon).", "LAK ground state, with core levels and field gradients, in VASP (169 atoms): 1,017 s on 16 vCPUs (AMD EPYC).", "HSE06 ground state, with core levels and field gradients, in VASP (169 atoms): 1,711 s on 16 vCPUs (Intel Xeon)."]}